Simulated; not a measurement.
{"formula": "GdMnO3", "space_group": "Pnma", "property": "sound speeds, the Debye temperature, and rough estimates of the thermal conductivity", "method": {"name": "Christoffel's equation for sound, starting from the crystal as relaxed in rev-vdW-DF2", "program": "VASP 6.6.1", "in_general": "The elastic constants, from strained cells in the ground state's own method, give the speeds and the Debye temperature. Cahill's model gives the conductivity of a glass, and Slack's formula a rough one for the crystal, with no scattering calculated and the anharmonicity guessed from Poisson's ratio. In our test on 51 measured crystals, with r²SCAN's elastic constants, Slack's was typically off by a factor of 2.6, either way. The ground state's own program gives the stresses. Our own scripts fit the elastic constants to them, and apply the published formulas.", "caveats": ["The ground state's runs didn't search the filling of the open d or f shell, so a state of lower energy, perhaps with a gap, may have been missed."]}, "structure": {"cell": {"a": 5.656, "b": 7.593, "c": 5.314}, "sites": [["Gd", "4c", 0.0702, 0.25, 0.4828], ["Mn", "4a", 0, 0, 0], ["O", "4c", 0.4711, 0.25, 0.5995], ["O", "8d", 0.1937, 0.5509, 0.7005]], "relaxed_in": "rev-vdW-DF2", "starting_structure": "a measured one from the Crystallography Open Database"}, "values": {"longitudinal_sound_speed_of_a_polycrystal_in_km/s": null, "shear_sound_speed_of_a_polycrystal_in_km/s": null, "Debye_mean_of_the_sound_speeds_in_km/s": null, "highest_sound_speed_in_any_direction_in_km/s": null, "lowest_sound_speed_in_any_direction_in_km/s": null, "acoustic_impedance_of_a_polycrystal_in_MRayl": null, "Debye_temperature_from_the_elastic_constants_in_K": null, "least_lattice_thermal_conductivity_at_300_K_by_Cahill's_model_in_W/(m_K)": null, "lattice_thermal_conductivity_at_300_K_by_Slack's_formula_in_W/(m_K)": null}, "notes_on_the_results": {"notes": ["Sound, from the elastic constants by VASP's rev-vdW-DF2: not settled, since a strained cell's calculation failed."]}, "run_times": {"this_calculation": ["The learned potential PET-OMat, finite-difference Hessian to precondition DFT's relaxation, 2 runs (20 atoms): 12 to 13 s each on 4 vCPUs (AMD EPYC).", "VASP, rev-vdW-DF2 relaxation in a fixed cell for the elastic constants, unfinished (20 atoms, 880 k-points, spin-polarised): 5.0 h on 32 vCPUs (AMD EPYC).", "Together these used 160 vCPU-hours."]}}